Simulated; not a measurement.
{"formula": "VBrCl2", "space_group": "P-1", "property": "band gap", "method": {"name": "HSE06, without phonons or spin–orbit coupling", "program": "dft", "known_error": "In our tests on 44 magnetic insulators of 3d metals, HSE06 missed the measured gap, mostly an edge of absorption, by 0.7 eV on average, and was usually too wide."}, "notes": ["Whether the gap is direct is judged in the zone of the magnetic cell, which is twice as large as the crystal's primitive cell and folds its bands.", "Excitations within a partly filled d shell can absorb light far below this gap.", "The remaining notes are on the crystal's structure and ground state.", "r²SCAN+U+rVV10 can choose the wrong magnetic order, or give one to a crystal that really has none.", "With a U, an order of the d orbitals can distort a crystal far more than it really does."], "structure": {"cell": {"a": 6, "b": 6.212, "c": 6.215, "alpha": 61.7, "beta": 89.79, "gamma": 88.79}, "sites": [["V", "1a", 0, 0, 0], ["V", "1d", 0.5, 0, 0], ["Br", "2i", 0.2459, 0.6787, 0.321], ["Cl", "2i", 0.2442, 0.2927, 0.0109], ["Cl", "2i", 0.2604, 0.9884, 0.7071]], "relaxed_in": "r²SCAN+U+rVV10 (U = 1 eV on V)", "starting_structure": "a calculated one from the Open Quantum Materials Database"}, "values": {"band_gap_eV": 2.82, "gap_type": "direct", "least_direct_gap_eV": 2.82, "sizes_of_the_largest_moments_within_atomic_spheres_μB": {"V": 1.72}}, "ground_state": {"method": "r²SCAN+U+rVV10", "program": "dft", "energy_above_hull_meV_per_atom": 38, "band_gap_eV": 1.51, "magnetic_order": "antiferromagnetic"}, "notes_on_the_results": {"notes": ["The remaining notes are on the crystal's structure and ground state.", "The crystal's relaxation began in space group Cmcm with 8 atoms in the primitive cell, and didn't keep that symmetry."]}, "run_times": {"this_property": ["HSE06 single point with band energies (16 atoms, 18 k-points, bands at 6 k-points, spin-polarised): 47 s on 16 vCPUs (AMD EPYC)."]}}